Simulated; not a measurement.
{"formula": "WMoS4", "space_group": "P-3m1", "property": "point defect", "of": {"defect": "N on S's site", "site": ["S", "2d", "1/3", "2/3", 0.9374]}, "method": {"name": "r²SCAN+rVV10 supercell at one k-point, searched from several starting structures in PBEsol, corrected for its size, and set against HSE06's band edges", "program": "VASP 6.6.1, with our DFT code for the band edges and the permittivity, and pydefect 0.10.1 for the correction", "known_error": "Twenty-four acceptors' levels were 0.26 eV from measured ones on average, and mostly too deep; formation energies were 0.5 eV off for Schottky and Frenkel pairs, nearly all in halides, and a like calculation of neutral oxygen vacancies was 0.8 eV off."}, "notes": ["Charges from +1 to −1 were calculated, in a supercell of 108 atoms whose images lie 9.5 Å apart. There, at one mean-value k-point, away from Γ, VASP relaxed eight defect structures with PBEsol, and then, with r²SCAN+rVV10, the best at each charge that the defect held. A relaxation stops, often at its first step in the second functional, once it is predicted to gain under 4 meV more in the first or 8 meV in the second, and that gain is counted. One that runs out of steps may have up to 50 meV left. The size correction (after Kumagai and Oba) uses a static permittivity of 5.6 to 14.0 by axis. Of three sites it is on the one that is lowest at a charge of −1, by 0.05 and 0.06 eV in PBEsol. Its other charges were started only there, and on another site its levels may differ. Of the four sites that S has, only three were calculated.", "N₂ is taken as no richer than at 1000 K and 1 bar, and all else is at 0 K.", "Only the nearest neighbours are listed, so longer bonds may be left out."], "caution": "Some of these results are doubtful; see the notes after them.", "structure": {"cell": {"a": 3.172, "c": 24.925}, "sites": [["W", "2d", "1/3", "2/3", 0.1253], ["Mo", "2d", "1/3", "2/3", 0.6247], ["S", "2d", "1/3", "2/3", 0.3128], ["S", "2d", "1/3", "2/3", 0.4377], ["S", "2d", "1/3", "2/3", 0.8121], ["S", "2d", "1/3", "2/3", 0.9374]], "relaxed_in": "r²SCAN+rVV10", "starting_structure": "a calculated one from the Alexandria database"}, "values": {"host_band_gap_eV": 1.35, "stable_charges": [0, -1], "transition_levels": [{"charges": "0/-1", "above_valence_band_eV": 0.47, "below_conduction_band_eV": 0.88}], "formation_energy_with_fermi_level_at_valence_band_top_eV": {"0": 1.46, "-1": 1.93}, "formation_energy_with_fermi_level_in_mid_gap_eV": 1.26, "growth_for_these_energies": {"favours_the_defect": "most", "chemical_potentials_from_elements_at_0_K_eV": {"N": -1.03, "S": -1.36}, "in_equilibrium_with": ["N₂ gas at 1000 K and 1 bar", "solid MoS₂ from the Materials Project", "solid WN from OQMD"]}, "unpaired_electrons": {"0": 1, "-1": 0}}, "ground_state": {"method": "r²SCAN+rVV10", "program": "our DFT code", "energy_above_hull_meV_per_atom": 0, "magnetic_order": "none"}, "notes_on_the_results": {"notes": ["Aligned by the mean electrostatic potential, HSE06's valence-band top lies 0.25 eV below r²SCAN+rVV10's, and its conduction-band bottom 0.09 eV above r²SCAN+rVV10's, whose gap is 1.01 eV with the supercell's settings. These values leave out spin–orbit coupling, which narrows the ground state's gap by 0.02 eV. Unless it is said below, a deep level stays put while those edges move, so its depth changes by that edge's shift.", "At a charge of 0 the hole has a wide orbital made of the band's own states, so that hole's energy is counted from the valence-band top, and moves with it from r²SCAN to HSE06. At a charge of −1 the electron has a wide orbital made of the band's own states, so that electron's energy is counted from the conduction-band bottom, and moves with it from r²SCAN to HSE06.", "At a charge of −1, it has 3 W at 2.03 Å, where S had 3 W at 2.41 Å, and lies 0.5 Å off the site. At a charge of 0, with one unpaired electron and 53% of the atoms' spin on one N and three W, it has 3 W at 2.02 Å, where S had 3 W at 2.41 Å, and lies 0.5 Å off the site.", "The following capture's numbers are only for information, and aren't settled, since a carrier has a wide orbital, which so small a cell confines. At a charge of 0 the defect can capture an electron from the conduction-band bottom, which frees 0.88 eV. The atoms then move, by 0.5 amu^½ Å in mass-weighted distance, and give 0.02 eV to phonons, so the emission peaks at 0.85 eV. They relax too little within the cell for the phonons' energy to be told from noise, but by a classical estimate the band is 0.08 eV wide at half its height at 300 K. As it came, that energy is 51 meV, for a Huang–Rhys factor of 0.4, which is only for information. The two states' parabolas cross 8.2 eV up, which is the classical barrier to capture without light. Any error in HSE06's gap passes into these energies.", "Not every starting structure settled in the search for a distortion that traps a hole at a charge of −1, so a lower state at a charge of 0 may have been missed.", "These further numbers aren't settled. At a charge of 0 the search for a trapped hole found one that is bound by 0.45 eV, but its level reached the gap's other edge, where this method can't follow it. The distortion that traps the hole costs 0.04 eV, so that its light would peak at 0.86 eV.", "With the Fermi level at the valence-band top, the formation energy is 1.47 eV at a charge of +1. By these runs that charge is never stable, and in a larger cell the defect may not keep it.", "The remaining notes are on the crystal's structure and ground state.", "The crystal's relaxation moved far from the starting structure.", "At its size, the gap in r²SCAN+rVV10 is typically 20 to 40% too narrow, by our tests, and can be under half the real one."]}, "run_times": {"this_property": ["Our DFT code, r²SCAN single point, 2 runs (12 atoms): 4 s (49 k-points) and 21 s (225 k-points) on 4 vCPUs.", "Our DFT code, r²SCAN single point with band energies (12 atoms, 144 k-points, bands at 122 k-points): 8 s on 16 vCPUs (AMD EPYC).", "Our DFT code, r²SCAN single point with band energies, 3 runs (12 atoms, 144 k-points): from 6 s (bands at 21 k-points) to 20 s (bands at 17 k-points) on 4 vCPUs, summing to 34 s.", "Our DFT code, HSE06 single point with band energies (12 atoms, 144 k-points, bands at 1 k-point): 1.9 min on 16 vCPUs (AMD EPYC).", "Our DFT code, HSE06 single point (12 atoms, 144 k-points): 61 s on 16 vCPUs (AMD EPYC).", "Our DFT code, r²SCAN DFPT Γ-point phonons, permittivity and Born charges with their ground state (12 atoms, 144 k-points, further k-points of its own for the field's response): 44 s on 16 vCPUs (AMD EPYC).", "pydefect, finite-size charge corrections, 20 runs: 2 to 6 s each on 4 vCPUs, summing to 72 s.", "Its runs, timed or not, include those on the perfect crystal, and any on an element, but not those behind its hull of competing phases."]}}